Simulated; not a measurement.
{"material": "AlN with Ca on 4.17% of the cation sites and Ge on 4.17% of the cation sites, stress-free", "series": ["AlN with 2 Ca on cation sites and 2 X on cation sites, in a cell of 48 formula units, stress-free: the element X changes", "AlN with 2 X on cation sites and 2 Ge on cation sites, in a cell of 48 formula units, stress-free: the element X changes", "AlN with n Ca on cation sites and n Ge on cation sites, in a cell of 48 formula units, stress-free: the number n changes"], "method": "Plane-wave PAW DFT in our DFT code, with static nuclei, in a neutral periodic cell of 48 formula units, Al44Ca2Ge2N48. Structures were searched with the learned potential PET-MAD, which also proposed the steps, and relaxed on r²SCAN+rVV10's forces at the k-point (¼, ¼, ¼). Values in r²SCAN, PBEsol and LDA are each relaxed again in that functional, on its own lattice, and HSE06's are single points on the r²SCAN+rVV10 structures. Energies, gaps and charges are taken on four k-points that include Γ, after a search for lower electronic states, which also tries spin in the main method, and in the others if the gap is narrow. A gap is between the last filled and the first empty level there, a defect's included. The smooth cutoff is centred at 570 eV, or 510 eV in HSE06. The cell's size and c/a are free, and it keeps its hexagonal or cubic shape. The cations are in one fixed quasi-random arrangement. Coordinations are Hoppe's effective ones, with their weighted bond lengths. The layered structure is the wurtzite's own cell, relaxed with each column's mean buckling held at zero, so it needn't be a minimum. Rock salt and zinc blende have a quasi-random arrangement of their own. Two cells' levels are lined up by the mean electrostatic potential at their N atoms. There is no vibrational, surface or interface energy.", "known_errors": ["The checks against measurements give mean differences, for r²SCAN+rVV10 unless another method is named. Our marks were set beforehand. A value's is in brackets, and changes between compositions or stresses have to be within 50% of their size, with 80% going the right way.", "The lattice constant a, against AlScN and GaScN films: 0.8% off on 13 values (mark 1%); the changes are 31% off; 9 of 9 go the right way. This met our marks.", "The ratio c/a, against AlScN, AlBN, GaScN and ZnMgO films: 0.9% off on 20 values (mark 1.5%); the changes are 33% off; 12 of 12 go the right way. This met our marks.", "The HSE06 gap, against AlScN, AlBN, AlYN and ZnMgO films: 12% off on 13 values (mark 10%); the changes are 39% off; 7 of 8 go the right way. This missed our marks.", "The dopant's share past which rock salt is lower than wurtzite, against where it first appears in films: 33% off on 4 values (mark 25%). This missed our marks. It's 49% against 35 to 40% in AlScN, 37% against 58% in ZnMgO, and 19% against 30% in AlCrN.", "Other dopants weren't checked, nor the effects of vacancies or strain.", "VASP's r²SCAN+rVV10 differs by 1% on 7 energies (of 339 meV per formula unit on average).", "In undoped crystals, on 33 energies (of 350 meV per formula unit on average), the differences from the RPA are 3% for r²SCAN+rVV10, 5% for r²SCAN, 9% for PBEsol, 6% for LDA and 4% for HSE06.", "A doped cell's stress-free phases are searched twice, the second time harder. So a lower form may remain.", "Another quasi-random arrangement of the dopants changed 36 energies between phases by 5% on average, and 27 meV per formula unit at most."], "energy_over_the_wurtzite_phase_meV_per_formula_unit": {"layered hexagonal (held flat)": {"r²SCAN+rVV10": 242.2, "r²SCAN": 252.4, "PBEsol": 204.1, "LDA": 201.2, "HSE06": 241.0, "methods_agree_on_the_sign": "yes"}, "rock salt": {"r²SCAN+rVV10": 351.7, "r²SCAN": 394.0, "PBEsol": 256.0, "LDA": 242.7, "HSE06": 347.9, "methods_agree_on_the_sign": "yes"}, "zinc blende": {"r²SCAN+rVV10": 62.3, "r²SCAN": 62.6, "PBEsol": 57.7, "LDA": 58.7, "HSE06": 66.4, "methods_agree_on_the_sign": "yes"}}, "lowest_of_these": {"r²SCAN+rVV10": "wurtzite", "r²SCAN": "wurtzite", "PBEsol": "wurtzite", "LDA": "wurtzite", "HSE06": "wurtzite"}, "changes": {"from": "AlN, stress-free", "the layered hexagonal (held flat) phase's energy over the wurtzite phase's, in meV per formula unit": {"r²SCAN+rVV10": 24.8, "r²SCAN": 25.0, "PBEsol": 19.4, "LDA": 20.0, "HSE06": 25.1, "methods_agree_on_the_sign": "yes"}, "the rock salt phase's energy over the wurtzite phase's, in meV per formula unit": {"r²SCAN+rVV10": 50.8, "r²SCAN": 51.8, "PBEsol": 47.3, "LDA": 48.7, "HSE06": 57.5, "methods_agree_on_the_sign": "yes"}, "the zinc blende phase's energy over the wurtzite phase's, in meV per formula unit": {"r²SCAN+rVV10": 14.4, "r²SCAN": 14.3, "PBEsol": 13.2, "LDA": 13.6, "HSE06": 14.1, "methods_agree_on_the_sign": "yes"}, "the wurtzite phase's gap, in eV": {"r²SCAN+rVV10": -0.98, "r²SCAN": -0.98, "PBEsol": -0.86, "LDA": -0.93, "HSE06": -0.88, "methods_agree_on_the_sign": "yes"}, "the wurtzite phase's last filled and first empty levels, in eV": {"HSE06": [0.5, -0.38]}}, "phases": {"wurtzite": {"search": "PET-MAD relaxed 51 starts, of which 51 kept this phase, and r²SCAN+rVV10 refined 2.", "r²SCAN+rVV10": {"a_A": 3.131, "c_A": 5.012, "c_over_a": 1.601, "mean_u": 0.3819, "least_and_most_buckling_of_a_column_A": [0.39, 0.65], "volume_per_cation_site_A3": 21.27, "by_element": {"Al": {"coordination": 4.0, "bond_A": 1.893, "bader_charge_e": 2.5}, "Ca": {"coordination": 4.0, "bond_A": 2.216, "bader_charge_e": 1.42}, "Ge": {"coordination": 4.0, "bond_A": 1.876, "bader_charge_e": 2.07}, "N": {"coordination": 3.9, "bond_A": 1.894, "bader_charge_e": -2.44}}}, "r²SCAN": {"a_A": 3.135, "c_A": 5.018}, "PBEsol": {"a_A": 3.14, "c_A": 5.021}, "LDA": {"a_A": 3.115, "c_A": 4.98}, "gap_eV": {"r²SCAN+rVV10": 3.91, "r²SCAN": 3.92, "PBEsol": 3.25, "LDA": 3.49, "HSE06": 4.75}}, "layered hexagonal (held flat)": {"r²SCAN+rVV10": {"a_A": 3.318, "c_A": 4.186, "c_over_a": 1.262, "mean_u": 0.5, "least_and_most_buckling_of_a_column_A": [0.0, 0.0], "volume_per_cation_site_A3": 19.95, "by_element": {"Al": {"coordination": 4.6, "bond_A": 1.95, "bader_charge_e": 2.52}, "Ca": {"coordination": 5.0, "bond_A": 2.198, "bader_charge_e": 1.38}, "Ge": {"coordination": 4.7, "bond_A": 1.942, "bader_charge_e": 2.12}, "N": {"coordination": 4.6, "bond_A": 1.954, "bader_charge_e": -2.46}}}, "r²SCAN": {"a_A": 3.321, "c_A": 4.192}, "PBEsol": {"a_A": 3.329, "c_A": 4.19}, "LDA": {"a_A": 3.304, "c_A": 4.15}, "gap_eV": {"r²SCAN+rVV10": 3.1, "r²SCAN": 3.11, "PBEsol": 2.51, "LDA": 2.64, "HSE06": 3.9}, "last_filled_and_first_empty_levels'_shifts_from_the_wurtzite_phase_eV": {"HSE06": [0.76, -0.09]}}, "rock salt": {"search": "PET-MAD relaxed 51 starts, of which 51 kept this phase, and r²SCAN+rVV10 refined 2.", "r²SCAN+rVV10": {"a_A": 4.08, "volume_per_cation_site_A3": 16.98, "by_element": {"Al": {"coordination": 5.9, "bond_A": 2.029, "bader_charge_e": 2.54}, "Ge": {"coordination": 6.0, "bond_A": 2.02, "bader_charge_e": 2.17}, "Ca": {"coordination": 6.0, "bond_A": 2.213, "bader_charge_e": 1.36}, "N": {"coordination": 5.9, "bond_A": 2.032, "bader_charge_e": -2.48}}}, "r²SCAN": {"a_A": 4.085}, "PBEsol": {"a_A": 4.09}, "LDA": {"a_A": 4.055}, "gap_eV": {"r²SCAN+rVV10": 3.47, "r²SCAN": 3.47, "PBEsol": 2.78, "LDA": 2.87, "HSE06": 4.27}, "last_filled_and_first_empty_levels'_shifts_from_the_wurtzite_phase_eV": {"HSE06": [0.5, 0.01]}}, "zinc blende": {"search": "PET-MAD relaxed 51 starts, of which 51 kept this phase, and r²SCAN+rVV10 refined 2.", "r²SCAN+rVV10": {"a_A": 4.403, "volume_per_cation_site_A3": 21.33, "by_element": {"Al": {"coordination": 4.0, "bond_A": 1.894, "bader_charge_e": 2.49}, "Ge": {"coordination": 4.0, "bond_A": 1.88, "bader_charge_e": 2.03}, "Ca": {"coordination": 4.0, "bond_A": 2.203, "bader_charge_e": 1.4}, "N": {"coordination": 3.9, "bond_A": 1.896, "bader_charge_e": -2.43}}}, "r²SCAN": {"a_A": 4.408}, "PBEsol": {"a_A": 4.413}, "LDA": {"a_A": 4.378}, "gap_eV": {"r²SCAN+rVV10": 2.59, "r²SCAN": 2.63, "PBEsol": 2.01, "LDA": 2.03, "HSE06": 3.29}, "last_filled_and_first_empty_levels'_shifts_from_the_wurtzite_phase_eV": {"HSE06": [0.59, -0.88]}}}, "r²SCAN+rVV10_structure_of_the_wurtzite_phase": {"cell_A": [[9.393, 0.0, 0.0], [0.0, 10.846, 0.0], [0.0, 0.0, 10.023]], "fractional_positions": {"Al": "0.9985 0.0013 0.0009; 0.1656 0.2511 0.9986; 0.9999 0.1671 0.2493; 0.1643 0.4160 0.2478; 0.9988 0.9989 0.4990; 0.1663 0.2538 0.4993; 0.9999 0.1673 0.7489; 0.1622 0.4171 0.7499; 0.9997 0.4998 0.9988; 0.1652 0.7487 0.0001; 0.0016 0.6649 0.2516; 0.1628 0.9155 0.2476; 0.9952 0.5004 0.5033; 0.1593 0.7502 0.5010; 0.9994 0.6659 0.7497; 0.1624 0.9162 0.7579; 0.3330 0.9991 0.9963; 0.5020 0.2496 0.0061; 0.3316 0.1705 0.2456; 0.4983 0.4160 0.2451; 0.4992 0.2479 0.4956; 0.3332 0.1610 0.7560; 0.3329 0.5003 0.0057; 0.5013 0.7476 0.9965; 0.3308 0.6670 0.2490; 0.5040 0.9173 0.2475; 0.5046 0.7499 0.5015; 0.3286 0.6721 0.7490; 0.5011 0.9151 0.7567; 0.6684 0.0002 0.9998; 0.8326 0.2492 0.9980; 0.6685 0.1654 0.2501; 0.8372 0.4144 0.2502; 0.6696 0.9972 0.4999; 0.8330 0.2478 0.5003; 0.6654 0.1600 0.7470; 0.8357 0.4173 0.7497; 0.6688 0.5006 0.0026; 0.8341 0.7509 0.9968; 0.8337 0.9202 0.2520; 0.6748 0.5007 0.5001; 0.8366 0.7533 0.5015; 0.6724 0.6690 0.7492; 0.8359 0.9176 0.7501", "Ca": "0.3347 0.0040 0.5007; 0.5004 0.4135 0.7478", "Ge": "0.3284 0.5032 0.4982; 0.6682 0.6682 0.2518", "N": "0.9976 0.0016 0.1892; 0.1628 0.2520 0.1868; 0.0009 0.1675 0.4405; 0.1625 0.4222 0.4387; 0.0006 0.0018 0.6908; 0.1680 0.2504 0.6911; 0.9998 0.1672 0.9391; 0.1677 0.4183 0.9402; 0.9992 0.5004 0.1893; 0.1659 0.7474 0.1891; 0.9963 0.6628 0.4410; 0.1438 0.9043 0.4306; 0.9997 0.4993 0.6919; 0.1623 0.7531 0.6914; 0.9990 0.6660 0.9406; 0.1620 0.9145 0.9482; 0.3335 0.9991 0.1929; 0.5039 0.2489 0.1942; 0.3299 0.1955 0.4261; 0.5007 0.4231 0.4442; 0.3306 0.9937 0.7247; 0.4975 0.2208 0.6781; 0.3341 0.1696 0.9470; 0.5011 0.4180 0.9713; 0.3301 0.5013 0.1965; 0.5022 0.7457 0.1885; 0.3333 0.6684 0.4395; 0.5243 0.9029 0.4299; 0.3082 0.5137 0.6794; 0.5010 0.7482 0.6915; 0.3329 0.6660 0.9402; 0.5036 0.9137 0.9472; 0.6694 0.0005 0.1882; 0.8330 0.2504 0.1888; 0.6684 0.1650 0.4388; 0.8351 0.4132 0.4382; 0.6686 0.9939 0.6912; 0.8316 0.2497 0.6908; 0.6661 0.1662 0.9390; 0.8330 0.4164 0.9413; 0.6705 0.5037 0.1959; 0.8325 0.7501 0.1908; 0.6708 0.6656 0.4382; 0.8344 0.9172 0.4404; 0.6916 0.5130 0.6814; 0.8368 0.7535 0.6906; 0.6687 0.6661 0.9409; 0.8342 0.9166 0.9406"}}, "run_times": ["one phase's search with PET-MAD, and its r²SCAN+rVV10 relaxations in our DFT code, 6 runs (96 atoms): 117 to 225 s each on 8 vCPUs (AMD EPYC 9755, Intel Xeon).", "one route's r²SCAN+rVV10 relaxations and elastic bands in our DFT code, with starts and steps from PET-MAD (96 atoms): 752 s on 8 vCPUs (AMD EPYC 9755).", "r²SCAN+rVV10 single points in our DFT code, with a search for lower electronic states and Bader charges (96 atoms): 473 s on 8 vCPUs (AMD EPYC 9755).", "the phases, bands and saddle relaxed again in r²SCAN, in our DFT code, with steps from PET-MAD (96 atoms): 433 s on 8 vCPUs (AMD EPYC 9755).", "r²SCAN single points in our DFT code, with a search for lower electronic states (96 atoms): 145 s on 8 vCPUs (AMD EPYC 9755).", "the phases, bands and saddle relaxed again in PBEsol, in our DFT code, with steps from PET-MAD (96 atoms): 276 s on 8 vCPUs (AMD EPYC 9755).", "PBEsol single points in our DFT code, with a search for lower electronic states (96 atoms): 60 s on 8 vCPUs (AMD EPYC 9755).", "the phases, bands and saddle relaxed again in LDA, in our DFT code, with steps from PET-MAD (96 atoms): 299 s on 8 vCPUs (AMD EPYC 9755).", "LDA single points in our DFT code, with a search for lower electronic states (96 atoms): 54 s on 8 vCPUs (AMD EPYC 9755).", "HSE06 single points in our DFT code, with a search for lower electronic states (96 atoms): 31 s on one H100."]}